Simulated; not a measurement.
{"formula": "Cu2HgGeTe2S2", "space_group": "Fmm2", "property": "band gap", "method": {"name": "HSE06, without phonons or spin–orbit coupling, but for the values that name the coupling", "program": "dft", "known_error": "In our tests on 80 compounds of Cu or Ag, HSE06 missed the measured gap by 0.35 eV on average, and was usually too narrow."}, "notes": ["The change that spin–orbit coupling makes to the gap is from HSE06 made self-consistent with it.", "Coordinates of k are in the reciprocal axes of the conventional cell.", "The remaining notes are on the crystal's structure and ground state.", "r²SCAN puts Cu's and Ag's filled d levels too high, so such a compound's gap is typically 0.6 to 1.1 eV too narrow, and can close."], "caution": "Some of these results are doubtful; see the notes after them.", "values": {"band_gap_eV": 0.46, "gap_type": "indirect", "valence_top_at": "Γ", "conduction_bottom_at": "zone-boundary point k = (1, 0, 0)", "least_direct_gap_eV": 0.56, "least_direct_gap_at": "Γ", "band_gap_with_spin_orbit_eV": 0.38, "least_direct_gap_with_spin_orbit_eV": 0.5}, "structure": {"cell": {"a": 8.285, "b": 8.332, "c": 11.199}, "sites": [["Cu", "8b", 0.25, 0.25, 0], ["Hg", "4a", 0, 0, 0.2197], ["Ge", "4a", 0, 0, 0.7109], ["Te", "8c", 0, 0.2322, 0.8642], ["S", "8d", 0.2231, 0, 0.5901]], "relaxed_in": "r²SCAN", "starting_structure": "a calculated one from the Open Quantum Materials Database"}, "ground_state": {"method": "r²SCAN", "program": "dft", "energy_above_hull_meV_per_atom": 81, "band_gap_eV": 0.0, "band_gap_with_spin_orbit_eV": 0.0, "magnetic_order": "none"}, "notes_on_the_results": {"notes": ["In so narrow a gap the coupling may have inverted the bands, which this calculation doesn't check."]}, "run_times": {"this_property": ["HSE06 single point with band energies, 2 runs (8 atoms, 75 k-points): 29 s (bands at 4 k-points) and 35 s (bands at 3 k-points) on 16 vCPUs (AMD EPYC).", "HSE06 single point (8 atoms, 75 k-points): 44 s on 16 vCPUs (AMD EPYC).", "HSE06+SOC single point with band energies, 2 runs (8 atoms, 75 k-points): 1.9 min (bands at 1 k-point) and 2.7 min (bands at 4 k-points) on 32 vCPUs (AMD EPYC).", "Together these used 2.9 vCPU-hours."]}}